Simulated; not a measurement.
{"formula": "Gd3Cu4Sn4", "space_group": "Immm", "property": "magnetic moments under pressure", "method": {"name": "r²SCAN, from cells of slightly less and more volume with the shape and atoms relaxed, at 0 K", "program": "dft", "known_error": "In our tests of r²SCAN on three strongly magnetic metals, the net moment's fall with pressure was within 12% of the measured one in two of them, but three times too small in YFe₂, and in 29 crystals whose d ln m/d ln V was 1 or more, another meta-GGA found no magnetic order in half, and typically differed by a factor of two in the rest."}, "notes": ["The values leave out spin–orbit coupling.", "The remaining notes are on the crystal's structure and ground state.", "r²SCAN can choose the wrong magnetic order in a metal."], "caution": "The crystal's structure or ground state is in some doubt; see the notes after the results.", "values": {"log_moment_slope_with_log_volume": 0.02, "hydrostatic_bulk_modulus_GPa": 86.8}, "structure": {"cell": {"a": 4.488, "b": 6.937, "c": 14.773}, "sites": [["Gd", "2a", 0, 0, 0], ["Gd", "4j", 0.5, 0, 0.3677], ["Cu", "8l", 0, 0.3151, 0.3306], ["Sn", "4h", 0, 0.2017, 0.5], ["Sn", "4i", 0, 0, 0.2166]], "relaxed_in": "r²SCAN", "starting_structure": "a measured one from the Crystallography Open Database"}, "ground_state": {"method": "r²SCAN", "program": "dft", "energy_above_hull_meV_per_atom": 0, "magnetic_order": "antiferromagnetic", "kind_of_order_is_decided_in_this_method": false}, "notes_on_the_results": {"notes": ["With 2% less and more volume (steps of 0.02 in ln V), and the shape and atoms relaxed, in the same magnetic order, the pressure changes by +1.81 and −1.66 GPa, which is a bulk modulus of 86.8 GPa. Each 1% of volume changes a by 0.30%, b by 0.36% and c by 0.34%.", "The integral of the spin density's size, which is 2.01 μB per atom, changes by −0.04% when squeezed and by +0.04% when stretched, so d ln m/d ln V is 0.02.", "The remaining notes are on the crystal's structure and ground state.", "The magnetic order is undecided, since the lowest states are too close to rank with confidence."]}, "run_times": {"this_property": ["r²SCAN relaxation in a fixed cell, 7 runs (22 atoms, 6×6×6 k-mesh, spin-polarised): from 2.0 min (3 steps) to 5.3 min (4 steps) on 16 vCPUs, summing to 24 min."]}}